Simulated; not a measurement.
{"formula": "Ca3Ni6PdB2", "space_group": "R-3m", "property": "Bader charges", "method": {"name": "r²SCAN, with Bader's analysis of the density", "program": "our DFT code", "known_error": "In our tests on over 100 crystals, our DFT code's and VASP's mean charges of an element differed by 0.01 e in the median, and by about 0.3 e at most, in perchlorates, where our DFT code's match a calculation with all the electrons."}, "notes": ["A Bader charge is not an oxidation state: in a salt it's usually smaller, and in an alloy it also counts how the atoms share the space.", "Our own script averages the atoms' charges, and gives any maximum of the density on a bond between two like atoms of a non-metal or metalloid to those atoms.", "Electrons between the atoms, as in an electride, count as an atom's unless the density has a maximum there."], "structure": {"cell": {"a": 5.12, "c": 21.647}, "sites": [["Ca", "3a", 0, 0, 0], ["Ca", "6c", 0, 0, 0.1435], ["Ni", "18h", 0.1642, 0.8358, 0.3957], ["Pd", "3b", 0, 0, 0.5], ["B", "6c", 0, 0, 0.3314]], "relaxed_in": "r²SCAN", "starting_structure": "a calculated one from the Open Quantum Materials Database"}, "values": {"mean_charges_e": {"Ca": 1.3, "Ni": -0.38, "Pd": -1.03, "B": -0.31}, "mean_basin_volumes_Å3": {"Ca": 12.7, "Ni": 14.6, "Pd": 22.3, "B": 8.0}}, "ground_state": {"method": "r²SCAN", "program": "our DFT code", "energy_above_hull_meV_per_atom": 0, "magnetic_order": "none"}, "run_times": {"this_property": ["Our DFT code, r²SCAN single point with Bader charges (12 atoms, 675 k-points): 43 s on 4 vCPUs (AMD EPYC)."]}}